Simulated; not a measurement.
{"material": "amorphous SiO₂/largely crystalline HfO₂ with an oxide layer of 50% Ba and 50% Tl, at 10.9×10¹⁴ cations/cm²", "family": "thinner and thicker dipole layers between amorphous silica and largely crystalline hafnia", "design": {"dopant": "Tl", "codopant": "Ba", "share": 50, "cations": 12}, "added_cations_1e14_per_cm2": {"Ba": 5.44, "Tl": 5.44}, "method": "Learned potentials made this structure. NEP89 quenched the two films, and PET-MAD relaxed them, and then, with every mass set to 25 u, melted the middle of the stack at 5000 K, held it at 3200 K for 4.5 ps, cooled it to 1400 K in 9 ps and then to 100 K, and relaxed it. r²SCAN at 500 eV (PAW, Γ point, dipole correction) then relaxed it for up to 12 steps, towards 0.12 eV/Å. Atoms tagged 0 stayed where the potentials put them, and those tagged 2 moved as one body. The undoped stacks' and crystalline oxides' values were calculated beforehand in the DFT code, with the same PAW files. A threshold shift is the vacuum step of a blank, which is the same stack with a layer of HfO₂, less this stack's. The blank's layer has as many cations as this one. What HSE06 adds to the blank is taken from a blank with eight. No cell was tested for whether bonds still join the silica to the hafnia.", "check_against_measurements": "At this dose the method failed its check. With La, Al and Y, mean shifts from the blank were 0.37 V off, where predicting no shift gives 0.29, though the three came out in the measured order. From the stack with no layer, which wasn't the check's zero, they were 0.20 V off. The measured values were interpolated or scaled from other doses, and the other elements and quantities are unchecked at this one. No measured shift was compared for Ba. No measured shift was compared for Tl.", "limits": "There is no silicon channel, gate metal or fixed charge, and the layer was put at the interface by hand. The potentials have no explicit long-range electrostatics. PET-MAD's energies favour large dipoles more than r²SCAN's do, so it probably exaggerates differences between layers. The slab's free faces can set its gap. The melt's height is fixed by an assumed volume for each oxide, which the added thickness mostly repeats.", "note": "This is one small glass. Its step scatters from glass to glass by 0.6 to 1.2 V, depending on the layer, so only the mean of many is a prediction. A state's shares are as the DFT code divides it among the atoms, and another division would give other shares.", "zero_of_the_shifts": "The blank only adds HfO₂ to HfO₂, which should shift nothing, yet its vacuum step lies 0.41 ± 0.05 V from that of the stack with no layer, for an unknown cause. So the zero of these shifts is unsure by about that much, and those from the blank were mostly more negative than the measured ones.", "threshold_shift_of_all_cells_V": {"mean": -1.543, "standard_error": 0.081, "cells": 124, "mean_from_the_stack_with_no_layer": -1.138}, "r2SCAN": {"vacuum_step_hafnia_less_silica_eV": -0.071, "slab_gap_eV": 2.793, "highest_filled_state_shares": {"O": 0.67, "Si": 0.0, "Hf": 0.05, "Ba": 0.01, "Tl": 0.27}, "lowest_empty_state_shares": {"O": 0.31, "Si": 0.01, "Hf": 0.03, "Ba": 0.08, "Tl": 0.56}, "threshold_shift_V": -2.251, "largest_force_left_eV_per_angstrom": 0.059, "dopants": {"Ba": {"effective_coordination_number": 4.95, "oxygen_bond_angstrom": 2.702, "share_of_its_oxygens_on_Si": 0.5, "share_of_its_oxygens_on_Hf": 0.5}, "Tl": {"effective_coordination_number": 4.27, "oxygen_bond_angstrom": 2.66, "share_of_its_oxygens_on_Si": 0.63, "share_of_its_oxygens_on_Hf": 0.37}}, "Si_O_Si_bridges": 44, "oxygens_on_one_Si": 8, "O_O_bonds": 0}, "structure_from_the_learned_potentials": {"cell_angstrom": [10.5, 10.5, 31.0], "elements": "O O O O O Si Si O Si Si Si Si O O O O O O Si O O O Si O Si Si O Si Si O O O O O O Si O O O O Si O O O O Si Si Si O O O Si Si Si O O O O O O O Si O O O Si O O Si Si O O Hf Hf O Hf Hf O Hf O O O O O Hf O O O O Hf O O Hf Hf Hf Hf Hf O Hf O O Hf Hf O O O O O O O O Hf O O Hf O Hf O O O O O Hf O O Hf O O O O O Hf O O O O Hf O Hf O O O Hf O Ba O O O Ba Tl O O O O Tl Tl Tl Ba O Tl O Ba Ba Ba Tl", "tags": "111000101010110100111100010011000101110011101011010100111101110001110000212121122211121111122121111122212111222222222221211111122122211121121222111111111111111111111", "positions_angstrom": [[6.933, 0.646, 9.206], [1.133, 7.84, 9.769], [9.54, 1.217, 12.797], [3.056, 2.138, 5.372], [9.836, 2.84, 7.665], [6.588, 8.017, 8.621], [8.312, 8.526, 13.673], [6.633, 6.939, 7.417], [2.675, 8.246, 9.416], [5.746, 5.693, 6.929], [6.436, 4.747, 12.691], [9.728, 3.36, 6.11], [8.816, 10.195, 10.697], [2.659, 4.907, 12.576], [7.892, 8.933, 8.467], [2.146, 0.607, 11.493], [4.562, 0.267, 6.539], [6.863, 2.815, 7.605], [7.847, 6.815, 11.004], [0.847, 3.074, 11.982], [7.036, 3.485, 13.421], [6.599, 7.399, 10.121], [1.737, 2.535, 6.206], [1.404, 1.349, 7.282], [3.181, 6.99, 6.785], [0.224, 6.495, 9.923], [0.522, 5.616, 8.614], [4.098, 9.515, 7.406], [8.37, 0.434, 12.115], [3.82, 9.93, 13.157], [2.936, 9.624, 8.557], [5.341, 8.984, 8.295], [10.031, 4.957, 6.235], [7.036, 1.347, 11.686], [1.696, 6.51, 6.384], [1.701, 2.092, 10.968], [3.302, 8.668, 10.879], [5.508, 6.519, 16.247], [3.284, 7.019, 8.419], [5.412, 4.876, 8.291], [3.512, 10.165, 11.608], [0.689, 1.83, 9.716], [7.464, 5.32, 11.513], [1.871, 3.975, 6.974], [3.795, 2.695, 13.381], [6.883, 3.196, 6.01], [6.738, 6.44, 15.212], [1.043, 4.662, 12.459], [3.531, 8.483, 6.283], [0.351, 4.922, 13.85], [0.426, 2.668, 5.25], [3.707, 3.692, 12.148], [5.512, 3.273, 8.405], [0.095, 1.511, 8.237], [9.135, 6.788, 10.014], [6.102, 5.964, 13.739], [0.555, 5.621, 11.235], [7.334, 7.957, 14.86], [6.562, 4.777, 5.88], [4.734, 0.4, 10.805], [7.624, 9.948, 13.203], [8.315, 10.299, 9.152], [9.449, 0.382, 8.139], [4.343, 6.039, 6.205], [8.344, 2.953, 5.402], [6.039, 1.24, 10.408], [5.653, 2.73, 9.91], [5.066, 4.503, 11.844], [0.892, 5.282, 7.075], [4.426, 1.811, 6.163], [4.299, 2.592, 7.586], [5.72, 2.302, 5.315], [7.413, 1.844, 25.32], [0.473, 0.552, 21.197], [2.16, 0.701, 25.74], [0.47, 7.884, 21.61], [3.912, 1.851, 25.32], [0.108, 9.638, 16.883], [4.032, 1.474, 17.531], [2.157, 5.954, 25.748], [0.409, 3.104, 23.741], [9.16, 8.394, 25.689], [7.605, 0.724, 20.573], [2.068, 7.511, 18.4], [0.886, 2.775, 18.102], [5.664, 0.7, 25.743], [3.746, 2.313, 19.276], [1.717, 9.66, 22.078], [0.858, 0.872, 19.191], [7.37, 2.42, 21.512], [9.061, 4.59, 22.195], [0.407, 5.63, 23.933], [3.907, 7.104, 25.317], [1.94, 5.748, 19.371], [9.16, 9.762, 24.211], [4.13, 6.304, 21.762], [7.505, 9.185, 21.257], [5.4, 2.229, 21.513], [7.374, 5.713, 21.606], [8.659, 7.303, 21.37], [9.157, 5.952, 25.75], [0.409, 1.847, 25.32], [5.661, 9.765, 24.215], [5.858, 7.092, 21.107], [5.659, 5.956, 25.747], [0.227, 9.012, 19.992], [8.172, 7.625, 12.329], [7.392, 8.807, 19.308], [7.412, 0.379, 23.922], [5.659, 3.143, 25.695], [9.16, 3.139, 25.703], [2.159, 9.768, 24.211], [2.156, 8.396, 25.683], [0.409, 8.356, 23.73], [7.41, 7.101, 25.32], [0.409, 0.382, 23.925], [9.159, 4.511, 24.228], [7.419, 3.102, 23.741], [5.656, 8.397, 25.689], [0.376, 5.967, 20.658], [3.91, 8.356, 23.731], [1.973, 1.894, 21.649], [0.394, 3.818, 21.632], [2.32, 4.506, 22.172], [1.578, 4.73, 17.645], [1.394, 9.458, 18.276], [2.457, 7.256, 21.273], [7.414, 8.351, 23.733], [3.909, 5.629, 23.934], [7.352, 4.11, 20.326], [3.913, 0.382, 23.927], [5.66, 4.517, 24.225], [2.161, 3.142, 25.695], [9.702, 2.159, 21.4], [4.893, 2.924, 16.426], [9.496, 2.751, 17.686], [0.408, 7.103, 25.317], [5.82, 9.691, 22.149], [3.601, 3.028, 21.153], [9.158, 0.696, 25.741], [9.38, 9.762, 22.08], [7.412, 5.628, 23.933], [2.157, 4.515, 24.224], [3.911, 3.104, 23.738], [6.91, 4.033, 17.674], [3.061, 2.981, 10.785], [9.828, 8.709, 14.094], [3.125, 10.104, 17.53], [5.123, 8.464, 17.936], [9.142, 3.369, 14.784], [3.769, 5.121, 20.136], [5.583, 4.815, 22.216], [2.129, 2.079, 16.662], [7.933, 5.504, 15.742], [8.873, 3.316, 10.674], [3.926, 10.079, 20.881], [9.033, 7.12, 18.809], [3.065, 4.391, 15.54], [1.275, 3.68, 19.872], [3.759, 7.556, 13.672], [5.768, 0.458, 17.285], [0.83, 0.269, 14.546], [8.367, 0.363, 18.06], [5.697, 1.33, 14.321], [10.427, 6.818, 15.678]]}, "structure_after_r2SCAN": {"cell_angstrom": [10.5, 10.5, 31.0], "elements": "O O O O O Si Si O Si Si Si Si O O O O O O Si O O O Si O Si Si O Si Si O O O O O O Si O O O O Si O O O O Si Si Si O O O Si Si Si O O O O O O O Si O O O Si O O Si Si O O Hf Hf O Hf Hf O Hf O O O O O Hf O O O O Hf O O Hf Hf Hf Hf Hf O Hf O O Hf Hf O O O O O O O O Hf O O Hf O Hf O O O O O Hf O O Hf O O O O O Hf O O O O Hf O Hf O O O Hf O Ba O O O Ba Tl O O O O Tl Tl Tl Ba O Tl O Ba Ba Ba Tl", "tags": "111000101010110100111100010011000101110011101011010100111101110001110000212121122211121111122121111122212111222222222221211111122122211121121222111111111111111111111", "positions_angstrom": [[6.942, 0.656, 9.174], [1.131, 7.839, 9.76], [9.552, 1.245, 12.668], [3.056, 2.138, 5.372], [9.836, 2.84, 7.665], [6.588, 8.017, 8.621], [8.388, 8.51, 13.637], [6.633, 6.939, 7.417], [2.67, 8.245, 9.413], [5.746, 5.693, 6.929], [6.427, 4.76, 12.601], [9.728, 3.36, 6.11], [8.792, 10.144, 10.682], [2.686, 4.964, 12.417], [7.892, 8.933, 8.467], [2.175, 0.626, 11.438], [4.562, 0.267, 6.539], [6.863, 2.815, 7.605], [7.851, 6.825, 10.97], [0.894, 3.096, 11.936], [6.99, 3.465, 13.291], [6.581, 7.403, 10.114], [1.737, 2.535, 6.206], [1.404, 1.349, 7.282], [3.181, 6.99, 6.785], [0.204, 6.506, 9.912], [0.522, 5.616, 8.614], [4.098, 9.515, 7.406], [8.368, 0.402, 12.093], [3.842, 9.952, 13.11], [2.936, 9.624, 8.557], [5.341, 8.984, 8.295], [10.031, 4.957, 6.235], [7.004, 1.269, 11.673], [1.696, 6.51, 6.384], [1.728, 2.11, 10.92], [3.301, 8.663, 10.87], [5.616, 6.445, 16.196], [3.284, 7.019, 8.419], [5.412, 4.876, 8.291], [3.524, 10.175, 11.568], [0.682, 1.82, 9.707], [7.492, 5.326, 11.456], [1.871, 3.975, 6.974], [3.803, 2.717, 13.209], [6.883, 3.196, 6.01], [6.809, 6.404, 15.117], [1.077, 4.681, 12.415], [3.531, 8.483, 6.283], [0.477, 4.901, 13.851], [0.426, 2.668, 5.25], [3.723, 3.737, 12.001], [5.512, 3.273, 8.405], [0.095, 1.511, 8.237], [9.124, 6.829, 9.961], [6.118, 5.982, 13.652], [0.484, 5.636, 11.235], [7.427, 7.921, 14.827], [6.562, 4.777, 5.88], [4.722, 0.377, 10.712], [7.682, 9.948, 13.234], [8.313, 10.297, 9.143], [9.449, 0.382, 8.139], [4.343, 6.039, 6.205], [8.344, 2.953, 5.402], [6.038, 1.222, 10.38], [5.657, 2.721, 9.904], [5.071, 4.573, 11.718], [0.892, 5.282, 7.075], [4.426, 1.811, 6.163], [4.299, 2.592, 7.586], [5.72, 2.302, 5.315], [7.252, 1.926, 25.058], [0.342, 0.644, 20.955], [1.999, 0.783, 25.477], [0.295, 7.968, 21.359], [3.751, 1.933, 25.057], [-0.01, 9.709, 16.674], [3.921, 1.497, 17.343], [1.996, 6.036, 25.485], [0.248, 3.186, 23.479], [8.999, 8.476, 25.427], [7.463, 0.78, 20.327], [1.944, 7.554, 18.124], [0.786, 2.829, 17.858], [5.504, 0.782, 25.481], [3.618, 2.364, 19.075], [1.572, 9.734, 21.816], [0.747, 0.938, 18.952], [7.233, 2.458, 21.29], [8.9, 4.677, 21.934], [0.246, 5.711, 23.67], [3.746, 7.186, 25.055], [1.785, 5.813, 19.146], [8.999, 9.844, 23.948], [3.947, 6.376, 21.513], [7.342, 9.253, 21.015], [5.269, 2.279, 21.308], [7.196, 5.768, 21.357], [8.476, 7.366, 21.115], [8.996, 6.034, 25.488], [0.248, 1.929, 25.058], [5.5, 9.847, 23.952], [5.683, 7.151, 20.842], [5.498, 6.038, 25.484], [0.056, 9.058, 19.722], [8.146, 7.644, 12.285], [7.224, 8.868, 19.07], [7.251, 0.461, 23.66], [5.498, 3.224, 25.432], [9.0, 3.221, 25.44], [1.998, 9.85, 23.949], [1.996, 8.477, 25.421], [0.248, 8.437, 23.468], [7.249, 7.183, 25.057], [0.248, 0.464, 23.662], [8.998, 4.593, 23.966], [7.258, 3.184, 23.479], [5.495, 8.479, 25.427], [0.206, 6.061, 20.412], [3.75, 8.438, 23.469], [1.828, 1.999, 21.388], [0.228, 3.908, 21.382], [2.168, 4.612, 21.908], [1.469, 4.782, 17.39], [1.269, 9.502, 18.059], [2.304, 7.332, 20.963], [7.254, 8.433, 23.471], [3.748, 5.71, 23.672], [7.196, 4.148, 20.098], [3.752, 0.464, 23.665], [5.499, 4.598, 23.962], [2.001, 3.224, 25.432], [9.557, 2.23, 21.16], [4.82, 2.941, 16.264], [9.407, 2.793, 17.405], [0.247, 7.185, 25.054], [5.646, 9.772, 21.882], [3.491, 3.108, 20.955], [8.998, 0.778, 25.478], [9.24, 9.817, 21.817], [7.251, 5.71, 23.671], [1.996, 4.597, 23.961], [3.751, 3.186, 23.475], [6.809, 4.096, 17.508], [3.06, 3.015, 10.646], [9.92, 8.686, 13.952], [2.973, 10.149, 17.246], [4.982, 8.469, 17.744], [9.178, 3.349, 14.701], [3.605, 5.174, 19.88], [5.395, 4.871, 21.946], [2.06, 2.137, 16.429], [7.995, 5.424, 15.564], [8.866, 3.236, 10.812], [3.772, 10.13, 20.615], [8.846, 7.15, 18.609], [3.039, 4.43, 15.385], [1.06, 3.78, 19.608], [3.804, 7.546, 13.533], [5.632, 0.443, 17.024], [0.891, 0.273, 14.445], [8.247, 0.377, 17.826], [5.67, 1.339, 14.275], [10.464, 6.79, 15.691]]}, "run_times": ["melt and quench of 2 cells with the learned potential PET-MAD, 64 runs (165 atoms): 3,746 to 5,618 s each on 4 vCPUs (AMD EPYC).", "r²SCAN relaxation, 124 runs (165 atoms): 135 to 843 s each on 16 vCPUs (AMD EPYC, Intel Xeon).", "HSE06 single point, 4 runs (165 atoms): 507 to 550 s each on 16 vCPUs (AMD EPYC)."]}